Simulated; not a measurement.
{"formula": "C6H9GdO9", "space_group": "P2_1", "property": "refractive index and optical absorption", "method": {"name": "r²SCAN+rVV10 by independent particles, moved to HSE06's gap, without excitons, local fields, phonons or spin–orbit coupling", "program": "dft", "known_error": "We have no test on magnets, and in our tests on 54 other crystals with direct gaps over 1.2 eV, it missed the refractive index measured below the gap by 3% on average."}, "notes": ["In a magnet one shift for all transitions is crude, and those within an ion's own shell, which colour many such crystals, are missing. r²SCAN+rVV10 misplaces the f levels of Gd, so the transitions from or to them are unreliable.", "The onsets share the error of HSE06's gap. In our tests on 19 crystals other than halides to which it gave over 6 eV, HSE06 missed the measured gap, mostly an edge of absorption, by 0.65 eV on average, and was usually too narrow.", "The remaining notes are on the crystal's structure and ground state.", "The gap in r²SCAN+rVV10 is typically 20 to 30% too narrow, by our tests.", "r²SCAN+rVV10 can choose the wrong magnetic order, or give one to a crystal that really has none."], "caution": "The crystal's structure or ground state is in some doubt; see the notes after the results.", "values": {"refractive_index_at_long_wavelengths": 1.6, "electronic_permittivity": 2.55, "refractive_index_at_589_nm": 1.61, "refractive_index_at_589_nm_by_polarisation": {"at 24° from c": 1.59, "along b": 1.6, "at 51° from a": 1.63}, "birefringence_at_long_wavelengths": 0.039, "birefringence_at_589_nm": 0.041, "abbe_number": 67, "onset_of_direct_absorption_at_1_per_μm_eV": 6.61, "onset_above_band_gap_eV": 0.19, "onset_of_direct_absorption_at_10_per_μm_eV": 7.5, "direct_absorption_at_589_nm_per_μm": 0, "efficiency_of_an_ideal_solar_cell_0.5_μm_thick_by_direct_absorption_percent": 0.0}, "structure": {"cell": {"a": 8.016, "b": 7.887, "c": 8.386, "beta": 117.45}, "sites": [["Gd", "2a", 0.1587, 0, 0.3149], ["H", "2a", 0.1314, 0.8368, 0.6175], ["H", "2a", 0.1279, 0.7131, 0.966], ["H", "2a", 0.1407, 0.0147, 0.8169], ["H", "2a", 0.2733, 0.4923, 0.6189], ["H", "2a", 0.3495, 0.5571, 0.1739], ["H", "2a", 0.3562, 0.0944, 0.8407], ["H", "2a", 0.3568, 0.4269, 0.0057], ["H", "2a", 0.43, 0.6513, 0.7511], ["H", "2a", 0.4857, 0.8227, 0.3252], ["C", "2a", 0.1154, 0.2075, 0.6301], ["C", "2a", 0.1408, 0.3632, 0.0741], ["C", "2a", 0.2152, 0.0547, 0.7418], ["C", "2a", 0.2632, 0.4942, 0.046], ["C", "2a", 0.404, 0.636, 0.4902], ["C", "2a", 0.4087, 0.5511, 0.6535], ["O", "2a", 0.0364, 0.8775, 0.0197], ["O", "2a", 0.0559, 0.2013, 0.4613], ["O", "2a", 0.0986, 0.3338, 0.7111], ["O", "2a", 0.155, 0.6126, 0.9103], ["O", "2a", 0.2204, 0.249, 0.1876], ["O", "2a", 0.2291, 0.9217, 0.6355], ["O", "2a", 0.2564, 0.7135, 0.3878], ["O", "2a", 0.4408, 0.9329, 0.2667], ["O", "2a", 0.4523, 0.1278, 0.5355]], "relaxed_in": "r²SCAN+rVV10", "starting_structure": "a measured one from the Crystallography Open Database"}, "ground_state": {"method": "r²SCAN+rVV10", "program": "dft", "energy_above_hull_meV_per_atom": 134, "magnetic_order": "ferromagnetic", "kind_of_order_is_decided_in_this_method": false}, "notes_on_the_results": {"notes": ["Every transition is moved up by 1.79 eV, which makes the least direct gap 6.42 eV, as in HSE06. That is also its band gap.", "The transition across r²SCAN+rVV10's least direct gap, at Γ, is forbidden or nearly so: its Kane energy 2|p|²/m is under 0.01 eV. The first transition at that point whose mean Kane energy is 1 eV or more lies 1.89 eV higher.", "The polarisations' onsets lie close together: their spread, from where one reaches 1 per μm to where all do, is 0.06 eV.", "Up to 13 eV, the mean ε₂, smoothed, has peaks of 2.7 at 8.7 eV, 1.9 at 10.3 eV and 2.7 at 11.6 eV.", "The remaining notes are on the crystal's structure and ground state.", "The magnetic order is undecided, since the lowest states are too close to rank with confidence.", "The gap depends on the order: in r²SCAN+rVV10 and on the same k-points, another state, with opposed spins and no net moment, has a gap that is 0.06 eV wider."]}, "run_times": {"this_property": ["HSE06 single point with band energies (50 atoms, 20 k-points, bands at 6 k-points, spin-polarised): 2.9 min on 16 vCPUs (AMD EPYC).", "r²SCAN+rVV10 single point with independent-particle optics, 2 runs (50 atoms, 90 k-points, spin-polarised): 4.2 min (1 k-point for the optics, 104 empty bands) and 17 min (141 empty bands) on 16 vCPUs (AMD EPYC).", "Together these used 6.5 vCPU-hours."]}}